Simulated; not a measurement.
{"formula": "Ca2BiVO6", "space_group": "Cmc2_1", "property": "surface energy and band edges", "of": {"face": "(1 3 0)", "termination": "CaO, with O at 0.17 Å beneath it as cut"}, "method": {"name": "r²SCAN on a slab, with HSE06 for the band edges that are marked so", "program": "dft", "known_error": "In our tests on ten faces, ionisation energies were on average 0.4 eV off in HSE06 and 0.8 in r²SCAN, and up to 1.1 and 1.7 too low (MgO), and seven faces' affinities 0.3 and 0.4 eV off on average, and up to 0.9 and 1.2; the surface energy is untested."}, "notes": ["The band edges are the crystal's own, and leave out the face's states in the gap.", "The cut breaks 12.4 Ca–O (2.29 to 2.77 Å) bonds per nm², besides 7.4 Bi–O (2.97 to 3.05 Å) contacts, for the two new faces together.", "The slab is bare and stoichiometric. A learned potential (PET-OMat) chose its cut and starting positions, from which r²SCAN relaxed it, with its middle held. A reconstruction may have been missed."], "structure": {"cell": {"a": 8.877, "b": 11.937, "c": 5.545}, "sites": [["Ca", "8b", 0.1965, 0.1064, 0], ["Bi", "4a", 0, 0.4099, 0.0139], ["V", "4a", 0, 0.1836, 0.4523], ["O", "4a", 0, 0.0534, 0.3216], ["O", "4a", 0, 0.1825, 0.7621], ["O", "8b", 0.1525, 0.496, 0.7532], ["O", "8b", 0.1559, 0.2475, 0.3343]], "relaxed_in": "r²SCAN", "starting_structure": "a calculated one from the Materials Project", "slab": {"atoms": 100, "thickness_A": 18.2, "surface_cell": {"a": 5.54, "b": 14.59, "gamma": 90.0}}}, "values": {"surface_energy_J_per_m2": 0.6, "ionisation_energy_eV": 5.44, "electron_affinity_eV": 2.19, "ionisation_energy_hse06_eV": 5.89, "electron_affinity_hse06_eV": 1.69, "gap_at_face_eV": 2.96, "filled_surface_states_above_valence_top_eV": 0.29, "tensile_surface_stress_averaged_over_directions_N_per_m": -0.3, "outer_atoms_move_out_from_slab_middle_A": {"Ca": -0.32, "O": -0.19}}, "ground_state": {"method": "r²SCAN", "program": "dft", "energy_above_hull_meV_per_atom": 0, "magnetic_order": "none"}, "notes_on_the_results": {"notes": ["The values leave out spin–orbit coupling, which takes the crystal's gap from 3.25 to 3.24 eV, and can move both band edges.", "The remaining notes are on the crystal's structure and ground state.", "Without spin–orbit coupling, a wide gap in r²SCAN of an oxide of Bi is typically within about 10% of the measured edge of absorption."]}, "run_times": {"this_property": ["The learned potential PET-OMat, first guess at the structure, which DFT may not use (20 atoms): 8 s on 4 vCPUs (AMD EPYC).", "The learned potential PET-OMat, screening and relaxations of candidate slabs, 3 runs (at most 128 atoms): from 2.8 min (1 face) to 11 min (12 faces) on 16 vCPUs (AMD EPYC), summing to 17 min.", "r²SCAN relaxation in a fixed cell (40 atoms, 9 k-points, cell with vacuum, 6 steps): 4 s on one H100 GPU.", "r²SCAN relaxation in a fixed cell (40 atoms, 6 k-points, cell with vacuum, 6 steps): 2.2 min on 4 vCPUs (Intel Xeon Platinum 8259CL).", "r²SCAN relaxation in a fixed cell (60 atoms, 6 k-points, cell with vacuum, 8 steps): 55 s on 16 vCPUs (Intel Xeon 6975P-C).", "r²SCAN single point, 6 runs: from 11 s (20 atoms, 48 k-points) to 1.9 min (40 atoms, 12 k-points, cell with vacuum) on 4 vCPUs, summing to 6.2 min.", "r²SCAN relaxation in a fixed cell, 3 runs (cell with vacuum): from 27 s (60 atoms, 6 k-points, 7 steps) to 58 s (100 atoms, 6 k-points, 6 steps) on 16 vCPUs (AMD EPYC), summing to 2.0 min.", "r²SCAN single point, 3 runs (cell with vacuum): from 31 s (60 atoms, 12 k-points) to 42 s (100 atoms, 8 k-points) on 16 vCPUs, summing to 1.9 min.", "r²SCAN single point, 3 runs (cell with vacuum): from 30 s (40 atoms, 6 k-points) to 38 s (60 atoms, 3 k-points) on 4 vCPUs (AMD EPYC), summing to 98 s.", "r²SCAN single point with band energies, 3 runs (cell with vacuum): from 63 s (60 atoms, 12 k-points, bands at 22 k-points) to 2.8 min (100 atoms, 8 k-points, bands at 18 k-points) on 16 vCPUs (AMD EPYC), summing to 5.0 min.", "r²SCAN single point with band energies (20 atoms, 36 k-points, bands at 1 k-point): 15 s on 4 vCPUs (AMD EPYC).", "HSE06 single point with band energies (20 atoms, 36 k-points, bands at 4 k-points): 42 s on 16 vCPUs (AMD EPYC).", "HSE06 single point, 3 runs (cell with vacuum): from 61 s (40 atoms, 6 k-points) to 97 s (60 atoms, 3 k-points) on 16 vCPUs (AMD EPYC), summing to 4.0 min.", "Together these used 9.1 vCPU-hours and 4 s of an H100.", "These runs were for 3 cuts of its faces together."]}}